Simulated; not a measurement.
{"formula": "BaCu(CO3)F2", "space_group": "Pbcm", "property": "dielectric response", "method": {"name": "r²SCAN finite displacements for the vibrations and the Born charges, by forces and Berry phases, and HSE06 perturbation theory for the electronic permittivity, at 0 K, in its magnetic order", "program": "dft", "known_error": "In our tests of this method on magnetic insulators in which HSE06 gave a value, most of them with a U, the electronic permittivity was typically 5% from the measured one (12 crystals, whose mean errors reached 10%), and the static one typically 7% (15, many measured at room temperature, whose mean errors reached 21%)."}, "notes": ["Perturbation theory here doesn't take r²SCAN with spin, so the electronic permittivity is HSE06's, on the same structure.", "The indices and the reflectance, at normal incidence, hold well below the gap and above the vibrations, and the polarisability is by Clausius and Mossotti's relation. A single permittivity is a mean over directions, and the single index and the reflectance follow from the mean electronic permittivity. The principal indices are listed lowest first, and the birefringence is their spread.", "Tensors have x along a and y in the plane of a and b, and a Born tensor is that of the atom at its site's listed position, with a row for each direction of the field. An element's sites are numbered in the structure's order.", "The listed frequencies are harmonic, at Γ and transverse, with each degenerate set given once. Stability away from Γ wasn't calculated.", "The remaining notes are on the crystal's structure and ground state.", "r²SCAN can choose the wrong magnetic order, or give one to a crystal that really has none."], "caution": "Some of these results are doubtful; see the notes after them.", "values": {"static_permittivity": 9.67, "electronic_permittivity": 2.83, "ionic_permittivity": 6.85, "refractive_index": 1.68, "principal_refractive_indices": [1.611, 1.687, 1.743], "birefringence": 0.133, "reflectance_below_the_gap": 0.065, "electronic_polarisability_Å3_per_formula_unit": 9.01, "static_permittivity_tensor": [[11.4, 0, 0], [0, 10.8, 0], [0, 0, 6.87]], "electronic_permittivity_tensor": [[2.84, 0, 0], [0, 3.04, 0], [0, 0, 2.6]], "born_charges_e": [{"site": "Ba", "mean": 2.78, "tensor": [[2.78, 0, 0], [0, 2.78, -0.05], [0, -0.03, 2.79]]}, {"site": "Cu", "mean": 2.03, "tensor": [[1.9, -0.22, 0], [-0.25, 2.16, 0], [0, 0, 2.03]]}, {"site": "C", "mean": 2.29, "tensor": [[3.06, -0.42, 0], [1.05, 3.27, 0], [0, 0, 0.52]]}, {"site": "O1", "mean": -1.56, "tensor": [[-1.62, -0.46, 0], [-0.97, -2.28, 0], [0, 0, -0.79]]}, {"site": "O2", "mean": -1.68, "tensor": [[-1.66, 0.61, 0], [0.27, -2.48, 0], [0, 0, -0.9]]}, {"site": "O3", "mean": -1.54, "tensor": [[-2.31, -0.23, 0], [0.27, -1.46, 0], [0, 0, -0.84]]}, {"site": "F", "mean": -1.16, "tensor": [[-1.07, -0.03, -0.16], [0.01, -1.0, -0.04], [-0.02, 0, -1.41]]}], "infrared_active_frequencies_cm-1": [70, 90, 102, 105, 107, 124, 125, 129, 149, 170, 176, 181, 198, 200, 222, 257, 260, 285, 290, 294, 327, 371, 396, 429, 448, 719, 728, 743, 743, 835, 1089, 1098, 1396, 1425, 1502, 1564], "permittivity_that_each_adds": [0.0, 0.82, 1.41, 0.84, 0.03, 0.97, 0.0, 0.02, 0.05, 0.28, 1.1, 0.16, 0.09, 0.01, 0.12, 0.04, 0.01, 0.01, 0.02, 0.0, 0.34, 0.05, 0.0, 0.0, 0.21, 0.0, 0.01, 0.0, 0.0, 0.02, 0.0, 0.0, 0.02, 0.1, 0.1, 0.0], "other_optical_frequencies_cm-1": [67, 69, 73, 78, 83, 85, 90, 97, 107, 109, 109, 113, 120, 122, 130, 130, 146, 159, 168, 180, 185, 191, 194, 196, 209, 212, 219, 251, 260, 269, 271, 285, 287, 290, 293, 301, 308, 327, 365, 396, 407, 456, 459, 478, 719, 728, 743, 743, 836, 837, 843, 1088, 1099, 1394, 1426, 1505, 1540], "highest_polar_longitudinal_frequency_cm-1": 1584}, "structure": {"cell": {"a": 4.91, "b": 8.521, "c": 9.537}, "sites": [["Ba", "4c", 0.2262, 0.25, 0], ["Cu", "4d", 0.256, 0.5868, 0.25], ["C", "4d", 0.2908, 0.9165, 0.25], ["O", "4d", 0.1185, 0.803, 0.25], ["O", "4d", 0.2105, 0.0577, 0.25], ["O", "4d", 0.4509, 0.3847, 0.25], ["F", "8e", 0.2605, 0.5854, 0.0495]], "relaxed_in": "r²SCAN", "starting_structure": "a measured one from the Crystallography Open Database"}, "ground_state": {"method": "r²SCAN", "program": "dft", "energy_above_hull_meV_per_atom": 0, "magnetic_order": "ferromagnetic", "kind_of_order_is_decided_in_this_method": false}, "notes_on_the_results": {"notes": ["Of the 6.85 that the ions add to the mean permittivity, 1.41 comes from the vibration at 102 cm⁻¹ (kinetic energy 51% Ba, 25% Cu and 13% F), 1.10 from that at 176 cm⁻¹ (48% Cu and 48% F) and 0.97 from that at 124 cm⁻¹ (47% Ba, 19% F, 16% Cu and 15% O). The lowest vibration that adds 0.1 or more is at 90 cm⁻¹ (36% F, 34% Cu and 25% Ba), and adds 0.82. The polar vibrations' mean frequency, weighted by what each adds and taken over inverse squares, is 125 cm⁻¹.", "The lowest optical vibration's kinetic energy is 90% Ba, and the highest one's 71% C and 29% O.", "Where the gap without exact exchange is narrow or closed, as it is here, HSE06's electronic permittivity can be far off.", "The structure's symmetry forbids piezoelectricity.", "For comparison, the crystal was relaxed again and calculated wholly in PBEsol, with a U of 7 eV on Cu. Its volume there is 1.5% smaller. Its gap on the k-mesh is then 1.97 eV. That gives a mean electronic permittivity of 3.27 and a static one of 11.7, with the lowest vibration at 59 cm⁻¹. That relaxation, and any run in PBEsol with phonons or Berry phases, count in this record's times, but not in its values.", "The remaining notes are on the crystal's structure and ground state.", "The magnetic order is undecided, since the lowest states are too close to rank with confidence.", "Without a U, the gap in r²SCAN of a compound with moments on an open d shell can be several times too narrow."]}, "run_times": {"this_property": ["r²SCAN finite-difference Γ-point phonons with their ground state (32 atoms, 60 k-points, spin-polarised): 8.3 min on 16 vCPUs (AMD EPYC).", "r²SCAN single point with Berry-phase polarisation, 30 runs (32 atoms, 160 k-points, spin-polarised): 27 s to 2.5 min each on 16 vCPUs, summing to 42 min.", "HSE06 single point (32 atoms, 24 k-points, spin-polarised): 81 s on 16 vCPUs (Intel Xeon).", "HSE06 DFPT permittivity and Born charges with their ground state (32 atoms, 24 k-points, further k-points of its own for the field's response, spin-polarised): 12 min on 32 vCPUs (Intel Xeon).", "PBEsol+U single point, 2 runs (32 atoms, 24 k-points, spin-polarised): 27 to 28 s each on 4 vCPUs (AMD EPYC).", "PBEsol+U single point (32 atoms, 108 k-points, spin-polarised): 22 s on 16 vCPUs (AMD EPYC).", "PBEsol+U search for the lowest filling of the orbitals (32 atoms, 12 k-points, spin-polarised, light settings): 24 s on 4 vCPUs (AMD EPYC).", "PBEsol+U relaxation (32 atoms, 24 k-points, spin-polarised, 7 steps): 29 s on 16 vCPUs (AMD EPYC).", "PBEsol+U single point with band energies, 3 runs (32 atoms, 108 k-points, spin-polarised): from 21 s (bands at 7 k-points) to 35 s (bands at 55 k-points) on 16 vCPUs (AMD EPYC), summing to 85 s.", "PBEsol+U DFPT Γ-point phonons, permittivity and Born charges with their ground state (32 atoms, 54 k-points, further k-points of its own for the field's response, spin-polarised): 3.6 min on 16 vCPUs (AMD EPYC).", "Together these used 22 vCPU-hours."]}}